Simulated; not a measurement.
{"film": "amorphous In–Ga oxide (In:Ga = 1:5)", "defect": "one H in an oxygen vacancy", "series": "Single H atoms in oxygen vacancies in amorphous In–Ga oxide (In:Ga = 1:5), from site to site", "method": "Plane-wave PAW DFT in our DFT code, at the one k-point (¼, ¼, ¼) and at the film's own fixed lattice. r²SCAN found the structures, with the middle of a smooth cutoff at 330 eV in the searches and then at 540 eV. HSE06, DD-PBE0 and HISS are single points at those structures, at 510 eV. DD-PBE0 has 1/ε∞ = 0.298 of exact exchange, by the film's calculated ε∞, and HISS is a double range-separated hybrid. An even number of electrons was relaxed without spin, and then tested for a lower magnetic state in r²SCAN, but in the hybrids only at saddles with a narrow gap. \"HSE06, relaxed\" is no single point, but has each structure converged again in HSE06. At each charge DFT relaxed starting structures about the site, and for a full shell that stayed there a learned potential proposed more. The lowest form at the site was taken, which needn't be the lowest in the cell. Where hops were searched, it then settled, step by step, into any lower minimum that it reaches with its electrons kept, either over less than 0.2 eV or, if that minimum is no hop away, by a way no higher than its lowest hop. Values are for the settled form unless they say otherwise. Only forms with the H on metal were searched, and a hydroxyl beside trapped electrons may lie lower. Further electrons count as the defect's if a metal within 4.2 Å of the H has a good share of them, so their trap may be a new bond beside it. Some starts at −1 moved metals or an O by 1 to 3 Å to make room for one, and how fast such a form arises is unknown. The learned potential followed up only the first round of those starts, and only where that gave a new or lower form. A formation energy has the Fermi level at the conduction edge, counts O from ½O₂ and H from ½H₂ at rest, and has Kumagai and Oba's correction for a charge's images. A level (q/q′) is the Fermi level at which those charges tie. Levels are counted from the same method's conduction edge in the perfect cell, with its atoms at rest, so a negative one is in the gap and a positive one in the band. That edge is at Γ, from a 2×2×2 mesh. Electrons that spread over more than a quarter of the atoms are the band's, and give no value. Atoms' shares and charges, lengths and harmonic wavenumbers are r²SCAN's. A free energy adds the ideal gas and three modes for each atom that comes or goes, and no other change in the film's vibrations or edges. To see whether the glass itself had relaxed, each full shell's form was undone, with any missing O put back in the best of up to 25 holes. A form one hop away wasn't, and may include such a gain. It's the end of one of the lowest few hops, and others may end lower. In, Ga and Zn count as bonded to O within 2.65, 2.35 and 2.5 Å, and to H within 2.45, 2.2 and 2.25. A bond to O is broken or made if it passes that by 0.15 Å on both sides. Coordinates are in Å from the O, the vacant site, the H or the middle of two H.", "film's_making": "The film is modelled by 8 cubic, periodic and stoichiometric cells of 180 atoms, with no surface and no hydrogen of their own. A learned potential cooled each from a melt, at 10 K/ps from 1,900 to 700 K, at no pressure. r²SCAN relaxed the cells to zero pressure, though a cube keeps a shear stress of about 1 GPa, and aged them: it put a vacancy (neutral, and +2) or a proton at each O, or a hydride beside each metal atom, relaxed, undid that and relaxed again, and kept any form that was over 0.04 eV lower with no O–O or metal–metal bond. A wider search can still find lower ones. A sputtered or ALD film isn't made so, and its structure may differ.", "known_errors": "At 34 sites r²SCAN's search was repeated with twice the effort and another seed. Of their 60 forms, 49 kept their energy within 0.05 eV. Seven came out lower, by up to 0.4 eV (about 30% of r²SCAN's gap), and four higher, by up to 0.75. Forms in five compositions were relaxed again in cells eight times as large, in r²SCAN at the lower cutoff and with no new search. Some bare vacancies then gave their electrons to the band, and fell by 0.4 to 1.5 eV (30% of r²SCAN's gap or more), so the small cell can hold forms that a film wouldn't. They were all three neutral ones whose filled level lay within 0.3 eV of the conduction edge, three of 13 from there to 0.7, and seven of nine at +1 within 0.6, but none of 13 deeper forms. With electrons kept at the defect, 39 levels moved by 0.05 eV (root mean square; 4% of that gap), and 81 formation energies by 0.06, but 20 others, in which more than five atoms move over 0.5 Å, by 0.18 (15%). At the same structures, 16 r²SCAN levels differed in VASP by 0.04 eV, and 40 formation energies by 0.07 (root mean squares; 3 and 5% of the gap). From each method's conduction edge, 29 levels lay on average 0.57 eV higher in r²SCAN than in the RPA with G₀W₀'s edge, and 0.40 higher in HSE06 (19 and 14% of G₀W₀'s gap). DD-PBE0's and HISS's differed from the RPA's by 2 and 5% of it (root mean squares), though their gaps are 17% wider. Those tests were made before starts that rearrange the film were added at −1. With about twice the starts, that form's energy then stayed within 0.05 eV at 11 of 16 sites, fell at two, by up to 0.7 eV (about half of r²SCAN's gap), and rose at three, by up to 0.5. In cells eight times as large, 20 forms with two electrons trapped beside one H were relaxed again too. Five of the nine whose filled level lay over r²SCAN's conduction edge or within 0.3 eV of it gave them to the band, but none of 11 deeper ones. With their electrons kept, their levels moved by 0.05 eV (root mean square; 3% of r²SCAN's gap). ", "lab_check": "We found no measured thermodynamic level or formation energy of this defect in an amorphous film, so those and their trends with composition are unchecked. In crystalline ZnO, r²SCAN makes H on an O site a shallow donor, as is observed. Five of hydrogen's harmonic wavenumbers in crystalline ZnO and In₂O₃ were 5.3% from measured ones in r²SCAN (root mean square, with the stretches' anharmonicity taken out), which just misses our bar of 5%. This defect's two were 8% low and 5% high. HSE06's gap of amorphous InGaZnO₄ is 21% under measured ones, and DD-PBE0's and HISS's are 8 to 9% over.", "cell": {"atoms": "In12 Ga60 O108", "side_Å": 12.98, "film's_density_g/cm³": 5.5}, "site": "cell 2, site 125 (Ga3), an O that was chosen at random, apart from its cell's others", "that_O_in_the_perfect_film": {"its_metals_(and_how_many_O_each_has)": "Ga at 1.80 Å (4 O), Ga at 1.85 Å (5 O), Ga at 1.95 Å (5 O)", "Bader_charge_e": -1.32, "electron's_potential_energy_over_the_mean_at_O_eV": 0.1, "atoms_within_3.5_Å_xyz": "O 0.00 0.00 0.00; Ga -1.18 -0.68 1.17; Ga 1.12 1.27 0.74; Ga 1.31 -0.87 -1.16; O 2.19 0.76 -0.88; O -0.09 -1.32 -2.40; O -2.79 -0.31 0.37; O 1.81 -2.26 0.00; O 2.20 0.35 1.95; O -0.40 2.09 2.08; O -0.74 -0.45 2.97; O -0.98 -2.48 1.57; O 1.33 3.05 0.45; Ga -1.60 -2.33 -2.05"}, "cell's_gap_eV": {"r²SCAN": 2.07, "HSE06": 3.18, "DD-PBE0": 4.38, "HISS": 4.22, "HSE06, relaxed": 3.21}, "calculated_static_permittivity_in_the_correction": 11.8, "charges": [{"charge": "+1", "starting_structures": "25", "hydrogen_is": "H on metal", "hydrogen": [{"nearest_O_Å": 2.431, "its_metals": "Ga at 1.63 Å (3 O), Ga at 1.75 Å (4 O)", "Bader_charge_e": -0.47}], "from_the_chosen_site_Å": 0.28, "film's_change": {"furthest_move": "O by 0.24 Å"}, "atoms_within_3.5_Å_xyz": "H 0.00 0.00 0.00; Ga -1.09 -0.75 0.97; Ga 1.16 1.19 0.57; O 2.05 0.63 -1.14; Ga 1.56 -1.09 -1.53; O -2.64 -0.36 0.10; O -0.30 1.98 1.82; O -0.05 -1.30 -2.48; O 2.26 0.24 1.69; O -0.61 -0.53 2.75; O 1.76 -2.27 -0.16; O -0.88 -2.54 1.31; O 1.41 2.94 0.19", "H's_wavenumbers_cm⁻¹": [1750, 1085, 662], "formation_energy_eV": {"r²SCAN": 3.84, "HSE06": 3.96, "DD-PBE0": 4.52, "HISS": 4.63, "HSE06, relaxed": 3.99}, "of_which_the_images'_correction_in_r²SCAN_eV": 0.13, "a_lower_form_one_hop_away": {"hop": "from H on metal to a hydroxyl", "barrier_in_r²SCAN_eV": 1.18, "formation_energy_eV": {"r²SCAN": 3.38, "HSE06": 3.45, "DD-PBE0": 4.02, "HISS": 4.18, "HSE06, relaxed": 3.46}}, "to_add_for_a_free_energy_eV": {"for its O, against 0.2 bar of O₂": {"100 °C": -0.41}, "for its H, against 0.05 bar of H₂": {"100 °C": 0.33, "250 °C": 0.46}, "note": "Those two gases can't be in equilibrium together. In H₂, water sets a far lower potential for O, which wasn't calculated."}}, {"charge": "0", "starting_structures": "10, of which 6 gave electrons to the conduction band", "hydrogen_is": "H on metal", "hydrogen": [{"nearest_O_Å": 2.464, "its_metals": "Ga at 1.66 Å (3 O), Ga at 1.71 Å (4 O)", "Bader_charge_e": -0.47}], "trapped_electrons": {"of_the_highest_filled_level": "In with 4 O has 33% (and gains 0.51 e), Ga with 3 O has 8% (and gains 0.24 e)", "closest_of_those_metals": "In–Ga at 3.00 Å, against 3.39 in the perfect film"}, "from_the_chosen_site_Å": 0.36, "film's_change": {"furthest_move": "O by 1.14 Å", "move_over_0.5_Å": "1 O and 1 In", "bonds_broken": "3 In–O", "bonds_made": "1 In–O and 1 Ga–O"}, "trapped_electrons'_Kohn–Sham_level_eV": {"r²SCAN": -0.68, "HSE06": -1.29, "DD-PBE0": -2.33, "HISS": -1.89}, "formation_energy_eV": {"r²SCAN": 4.83, "HSE06": 4.84, "DD-PBE0": 4.98, "HISS": 5.41}}, {"charge": "−1", "starting_structures": "56, of which 19 gave electrons to the conduction band, 4 trapped their charge elsewhere in the film and 9 went to another place or bonding", "hydrogen_is": "H on metal", "hydrogen": [{"nearest_O_Å": 2.498, "its_metals": "Ga at 1.68 Å (4 O), Ga at 1.71 Å (3 O)", "Bader_charge_e": -0.48}], "trapped_electrons": {"of_the_highest_filled_level": "In with 4 O has 27% (and gains 0.81 e), Ga with 3 O has 14% (and gains 0.45 e)", "closest_of_those_metals": "In–Ga at 2.59 Å, against 3.39 in the perfect film"}, "from_the_chosen_site_Å": 0.38, "film's_change": {"furthest_move": "O by 1.26 Å", "move_over_0.5_Å": "1 O and 1 In", "bonds_broken": "3 In–O and 1 Ga–O", "bonds_made": "1 Ga–O"}, "atoms_within_3.5_Å_xyz": "H 0.00 0.00 0.00; Ga 1.17 1.06 0.57; Ga -1.27 -0.77 0.84; O 2.16 0.53 -1.14; Ga 1.60 -1.16 -1.58; O -2.23 -1.27 -0.80; O -0.16 1.93 1.90; O -0.51 -0.66 2.70; O 2.35 0.16 1.66; O 0.04 -1.41 -2.56; O 1.80 -2.36 -0.22; O -0.90 -2.58 1.24; O 1.43 2.81 0.15", "H's_wavenumbers_cm⁻¹": [1686, 1087, 615], "trapped_electrons'_Kohn–Sham_level_eV": {"r²SCAN": -0.72, "HSE06": -1.38, "DD-PBE0": -2.42, "HISS": -1.97, "HSE06, relaxed": -1.46}, "formation_energy_eV": {"r²SCAN": 4.52, "HSE06": 4.21, "DD-PBE0": 3.82, "HISS": 4.3, "HSE06, relaxed": 4.17}, "of_which_the_images'_correction_in_r²SCAN_eV": 0.08, "to_add_for_a_free_energy_eV": {"for its O, against 0.2 bar of O₂": {"100 °C": -0.41}, "for its H, against 0.05 bar of H₂": {"100 °C": 0.33}, "note": "Those two gases can't be in equilibrium together. In H₂, water sets a far lower potential for O, which wasn't calculated."}}], "level_(+1/−1)_from_the_conduction_edge_eV": {"r²SCAN": 0.34, "HSE06": 0.12, "DD-PBE0": -0.35, "HISS": -0.16, "HSE06, relaxed": 0.09}, "that_level_with_the_lower_forms_one_hop_away_eV": {"r²SCAN": 0.57, "HSE06": 0.38, "DD-PBE0": -0.1, "HISS": 0.06, "HSE06, relaxed": 0.35}, "stable_charge_at_the_conduction_edge,_before_any_hop": {"r²SCAN": "+1", "HSE06": "+1", "DD-PBE0": "−1", "HISS": "−1", "HSE06, relaxed": "+1"}, "those_methods_agree_on_it": false, "formation_energy_of_this_site's_vacancy_with_no_H,_before_any_settling_elsewhere,_by_charge_eV": {"+2": {"r²SCAN": 5.27, "HSE06": 5.61, "DD-PBE0": 6.72, "HISS": 6.88, "HSE06, relaxed": 5.66}, "0": {"r²SCAN": 3.8, "HSE06": 3.66, "DD-PBE0": 3.76, "HISS": 4.06, "HSE06, relaxed": 3.66}}, "energy_of_filling_it_from_H₂,_for_each_H,_with_electrons_at_the_conduction_edge_eV": {"from charge 0 to +1": {"r²SCAN": 0.03, "HSE06": 0.3, "DD-PBE0": 0.75, "HISS": 0.58, "HSE06, relaxed": 0.33}, "from charge +2 to +1": {"r²SCAN": -1.43, "HSE06": -1.65, "DD-PBE0": -2.2, "HISS": -2.24, "HSE06, relaxed": -1.68}}, "notes": ["At charge 0, in relaxed HSE06, the highest filled level lies over the conduction edge or within 0.6 eV of it, so in a larger cell the band may take its electrons.", "At charge 0, relaxing in HSE06 led to another structure, with a move of 0.7 Å, so that has no value.", "At charge −1, a start in which the vacancy or its H went to another place or bonding lay 0.6 eV lower in the search.", "In HISS, the other charge is the stable one after that hop."], "note_on_the_runs": "A run of rough relaxations has up to four, with the time of all and the steps of the longest.", "run_times": ["rough r²SCAN relaxations of a search, in our DFT code, 36 runs (180 atoms): 82 to 1,334 s each on 4 vCPUs (AMD EPYC, Intel Xeon).", "relaxations with a learned potential, and not DFT, 2 runs (180 atoms): 5 to 8 s each on one shared H100.", "r²SCAN relaxation and single point, in our DFT code, 4 runs (180 atoms): 205 to 689 s each on 8 vCPUs (AMD EPYC, Intel Xeon).", "single points in HSE06, DD-PBE0, HISS, with the search for lower states, in our DFT code, 4 runs (180 atoms): 50 to 106 s each on one H100.", "HSE06 relaxation and single point, in our DFT code, 4 runs (180 atoms): 23 to 65 s each on one H100.", "r²SCAN force constants by finite differences, in our DFT code, 3 runs (180 atoms): 264 to 536 s each on 8 vCPUs (Intel Xeon).", "the molecule O₂ in each method, in our DFT code (2 atoms): 52 s on one H200.", "the molecule H₂ in each method, in our DFT code (2 atoms): 52 s on one H200.", "single points in r²SCAN, HSE06, DD-PBE0, HISS, with the search for lower states, in our DFT code (180 atoms): 142 s on one H100.", "single points in HSE06, with the search for lower states, in our DFT code (180 atoms): 39 s on one H100."]}